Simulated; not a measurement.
{"film": "amorphous InGaZnO₄ of low density (4.75 g/cm³)", "defect": "one added H", "method": "Plane-wave PAW DFT in VASP 6.6.1, with the potentials In_d, Ga_d_GW, Zn, O and H, at 450 eV, in a periodic amorphous cell of about 72 metal atoms, made self-consistent at the one k-point (¼, ¼, ¼). Each run begins with a rough one in PBEsol, which in a charged cell gives a BRMIX warning, as it starts from neutral atoms. Every run is a single point at a structure that r²SCAN relaxed in our DFT code, in a cell that a learned potential had quenched. A defect's structure is a minimum from a search about one site. It needn't be the lowest there, nor its charge the stable one. The cell has one defect for about 100 O, and a uniform background cancels any charge. Its O are matched to the perfect film's by the least movement, which also names any vacant site, and a distance from the defect is from the nearest of that site and its H. r²SCAN and LAK are meta-GGAs, and HSE06 is a screened hybrid. A shift is a core electron's binding energy, as XPS sees it, less its element's mean in the perfect cell. An initial-state shift has no hole, and is that of the depth of r²SCAN's 1s level, for the metals too. A shift with the hole comes from the cost in total energy of taking an electron from one atom's O 1s, In 3d, Ga 2p or Zn 2p shell and out of the cell, while the valence electrons relax, without spin, and the atoms and the other core electrons are held. That cost less the 1s level's depth is set against its mean over eight O, or two atoms of that metal, drawn at random from the perfect cell, and the difference is added to the initial-state shift. A defect's cell is aligned with the perfect one on the levels of the half of the atoms that lie furthest from the defect. The atoms described are any hydroxyl's O, the nearest metal to any H on metal and, where electrons are trapped, the nearby metal or pair of metals whose spheres gain most s electrons in r²SCAN. Beside an H, those must also match the metals that hold the electrons in our DFT code. If that leaves no O or no metal, the most changed one is added, which is that within 4 Å whose 1s level the defect moves most, up or down. In, Ga and Zn count as bonded to O within 2.65, 2.35 and 2.5 Å, and to H within 2.45, 2.2 and 2.25, and H to O within 1.3.", "film's_making": "The film is modelled by 8 cubic, periodic and stoichiometric cells of 168 atoms, with no surface and no hydrogen of their own. A learned potential cooled each from a melt, at 10 K/ps from 1,900 to 700 K, in a swollen box that it then released, which left it less dense, with wider voids. r²SCAN relaxed the cells to zero pressure, though a cube keeps a shear stress of about 1 GPa, and aged them: it put a vacancy (neutral, and +2) or a proton at each O, or a hydride beside each metal atom, relaxed, undid that and relaxed again, and kept any form that was over 0.04 eV lower with no O–O or metal–metal bond. A wider search can still find lower ones. A sputtered or ALD film isn't made so, and its structure may differ.", "known_errors": "An initial-state shift can have the wrong sign beside a defect: in our first 450 or so defects, r²SCAN's hole added 0.4 to 1.0 eV at a hydroxyl, and took 0.3 to 1.0 eV from a metal with trapped electrons, 0.2 ± 0.1 from a hydride's metal and 0.1 ± 0.2 from an O beside a vacancy. Beside a charged defect that was alone, with no free carriers, the shifts would be roughly 0.2 eV higher for each positive charge and lower for each negative one, which can be 100% of them, and that isn't added. The few drawn atoms leave the zero of the shifts with a hole unsure by about 0.04 eV, or 8% of a shift of 0.5 eV. In five defects' cells, a cutoff of 600 eV or four k-points moved r²SCAN's shifts by at most 0.01 eV, or 2% of their mean size. Between gases, such shifts were within about 5% of those of PySCF with all electrons, though each metal had only two or three gases. No larger cell was tried, and no second code has repeated a film.", "lab_check": "Against hydroxyls' measured O 1s shifts in eight crystalline hydroxides and oxyhydroxides, r²SCAN's were 14% (0.16 eV) off on average, mostly too small, which passes our bar of 25%. LAK's and HSE06's were 12% off. In amorphous InGaZnO₄, ZnGa₂O₄ and ZnAl₂O₄, seven separations of O 1s from a metal's line, less the same in that metal's own oxide, were 92% (0.23 eV) off in r²SCAN, which misses that bar, though the sources themselves scatter by 0.1 to 0.3 eV. The shifts of metal–metal bonds in GaSe and InSe had the right sign and were 33% too small, but are too few for a test. No shift at a vacancy or a hydride was checked.", "series": "XPS shifts: added H atoms in amorphous InGaZnO₄ of low density (4.75 g/cm³)", "cell": {"name": "cell 7, site 124", "atoms_with_no_defect": "In24 Ga24 Zn24 O96", "side_Å": 13.74, "film's_density_g/cm³": 4.75}, "charge": "+1", "hydrogen_is": "a hydroxyl", "atoms_within_4_Å_of_the_defect_or_described_below,_by_their_numbers_in_this_cell,_xyz_in_Å": "H 168: 0.00 0.00 0.00; O 126: -0.62 -0.74 -0.24; O 109: 1.24 1.19 0.27; Zn 71: 0.80 -2.32 -0.30; In 0: 0.13 2.22 -1.26; Zn 66: -1.23 -1.55 1.63; In 14: -1.92 -0.52 -2.02; O 124: 1.31 0.87 -2.40; In 12: 2.83 0.29 -0.89; O 156: -1.20 2.71 0.37; O 97: -1.93 1.70 -1.90; In 15: -1.65 1.79 2.15; O 137: 2.66 -1.80 -0.49; O 162: 0.17 -2.84 1.58; O 128: -1.44 -0.12 3.02; Zn 70: 2.24 2.38 1.32; O 104: -3.35 1.33 1.04; O 77: 1.43 -1.92 -3.03; Ga 41: -3.02 2.37 -0.49; O 73: -3.01 -2.28 -0.98; O 141: -0.32 -3.81 -0.88; O 115: -0.98 0.14 -3.82; O 150: 2.39 -1.03 2.98; Ga 40: 0.88 -0.39 -3.86", "atoms": [{"line": "O 1s of atom 126", "is": "a hydroxyl's O", "neighbours_(and_how_many_O_each_metal_has)": "Zn at 2.12 Å (4 O), Zn at 2.13 Å (4 O), In at 2.21 Å (6 O); H at 0.996 Å", "from_the_defect_Å": 1.0, "in_the_perfect_film": "Zn at 2.01 Å (4 O), Zn at 2.02 Å (4 O), In at 2.09 Å (6 O), In at 2.57 Å (6 O)", "moved_from_there_Å": 0.23, "initial-state_shift_in_r²SCAN_eV": 1.59, "of_which_the_change_from_the_perfect_film_eV": 1.4, "shift_with_the_hole_eV": {"r²SCAN": 1.91, "LAK": 2.06, "HSE06": 1.95}}, {"line": "In 3d of atom 0", "is": "the most changed metal within 4 Å", "neighbours": "O at 2.10, 2.12, 2.15, 2.16, 2.23 and 2.56 Å; nearest metal Ga at 3.09 Å", "from_the_defect_Å": 2.56, "in_the_perfect_film": "O at 2.07, 2.10, 2.12, 2.18, 2.23 and 2.57 Å; nearest metal Ga at 3.17 Å", "moved_from_there_Å": 0.55, "initial-state_shift_in_r²SCAN_eV": 0.34, "of_which_the_change_from_the_perfect_film_eV": 0.58, "shift_with_the_hole_eV": {"r²SCAN": 0.26, "LAK": 0.34, "HSE06": 0.24}}], "other_atoms_within_4_Å": {"columns": "the atom (and its neighbours), its distance from the defect in Å, its initial-state shift in r²SCAN, and the change in that from the perfect film, in eV", "rows": ["O 109 (In2Zn) 1.74 0.15 0.49", "Zn 71 (4 O) 2.47 0.62 0.44", "Zn 66 (4 O) 2.57 0.53 0.36", "In 14 (6 O) 2.83 0.89 0.51", "O 124 (In3Ga) 2.87 0.14 0.15", "In 12 (5 O) 2.98 0.70 0.18", "O 156 (In3Ga) 2.99 -0.17 0.13", "O 97 (In2GaZn) 3.20 0.84 0.32", "In 15 (4 O) 3.24 0.62 0.18", "O 137 (In2Zn2) 3.25 0.74 0.21", "O 162 (In2Zn2) 3.26 0.37 0.27", "O 128 (InZn3) 3.35 0.95 0.19", "Zn 70 (3 O) 3.52 0.95 0.14", "O 104 (InGa2) 3.75 0.11 0.03", "O 77 (In2Ga) 3.87 -0.20 -0.04", "Ga 41 (5 O) 3.87 0.07 0.10", "O 73 (InGa2Zn) 3.90 0.83 0.24", "O 141 (InGaZn) 3.92 0.42 0.21", "O 115 (InGaZn2) 3.95 0.34 0.10", "O 150 (InGaZn) 3.96 0.07 0.10", "Ga 40 (5 O) 3.98 0.04 0.02"]}, "initial-state_shifts_in_r²SCAN_of_the_cell's_95_O_other_than_a_hydroxyl's": {"mean_change_from_the_perfect_film_of_the_13_within_4_Å_eV": 0.18, "greatest_eV": {"here": 0.95, "at_the_same_sites_in_the_perfect_film": 0.76}, "number_over_+0.8_eV": {"here": 4, "at_the_same_sites_in_the_perfect_film": 0}}, "rough_addition_to_the_shifts_beside_the_defect_if_it_were_alone,_with_no_background_or_free_carriers,_as_a_point_charge_in_the_film's_calculated_static_permittivity_eV": 0.31, "mean_seconds_for_one_hole_on_16_vCPUs,_with_the_last_two_starting_from_r²SCAN's_orbitals": {"the start in PBEsol": 336, "r²SCAN": 535, "LAK": 563, "HSE06": 3108}, "run_times": ["r²SCAN ground state, with core levels and field gradients, in VASP, 2 runs (168 to 169 atoms): 615 to 931 s each on 16 vCPUs (AMD EPYC).", "single points with a core hole in r²SCAN, then LAK, then HSE06, in VASP, 2 runs (169 atoms): 4,459 to 4,627 s each on 16 vCPUs (AMD EPYC).", "LAK ground state, with core levels and field gradients, in VASP (169 atoms): 1,475 s on 16 vCPUs (AMD EPYC).", "HSE06 ground state, with core levels and field gradients, in VASP (169 atoms): 4,045 s on 16 vCPUs (AMD EPYC)."]}